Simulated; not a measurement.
{"formula": "LiEuCo4P4", "space_group": "P4/mmm", "property": "magnetic ground state among collinear orders", "method": {"name": "r²SCAN", "program": "dft", "known_error": "On metals of V to Ni other than oxides and halides in our tests, it told rightly whether a magnet has a net moment or is an antiferromagnet in 82 of 96, made strong magnets' net moments 14% too large on average, and gave moments to 13 of 22 that have no magnetic order. Its competing phases and elements may have used any of our builds. Put on one zero, their energies agreed within 0.13 meV per atom in nine of ten, but about one magnetic run in fifty ended in another state."}, "notes": ["The moments are spins alone, and a site's is that within a sphere whose radius is about 0.4 of its atom's shortest bond.", "The polarisation is averaged over about 0.1 eV.", "Eu's filled 4f levels lie too high, and can add states of one spin at the Fermi level, so the polarisation may be far too large.", "r²SCAN puts Eu's filled 4f levels too high, which narrows the gap of a compound of divalent Eu or closes it, and its volume can be 5% too small. r²SCAN puts the magnetic metals Cr, Fe and Co too low in energy beside many of their compounds, so one that has been made can seem unstable, most of all where that element is among its competing phases.", "In our tests r²SCAN made most magnetic metals' net moments too large, a few by over half. A weak moment can be several times too large, and even a large one may not be real."], "caution": "Some of these results are doubtful; see the notes after them.", "structure": {"cell": {"a": 3.699, "c": 10.13}, "sites": [["Li", "1a", 0, 0, 0], ["Eu", "1d", 0.5, 0.5, 0.5], ["Co", "4i", 0, 0.5, 0.2239], ["P", "2g", 0, 0, 0.3399], ["P", "2h", 0.5, 0.5, 0.1107]], "relaxed_in": "r²SCAN", "starting_structure": "a guess, made by putting other elements into another crystal's structure, and relaxing or resizing it with learned potentials"}, "values": {"magnetic_order": "ferromagnetic", "kind_of_order_is_decided_in_this_method": true, "net_moment_μB_per_formula_unit": 8.23, "magnetisation_T": 0.69, "site_moments_μB": {"Eu": 6.73, "Co": 0.37}, "spin_polarisation_at_fermi_level_percent": 36, "list_of_orders": [{"order": "parallel spins", "energy_meV_per_magnetic_atom": 0}, {"order": "spins opposed in none of the Co–Co pairs at 2.62 Å, all at 4.54 Å and none of the Co–Eu pairs at 3.35 Å", "energy_meV_per_magnetic_atom": 3.1}, {"order": "spins opposed in none of the Co–Co pairs at 2.62 Å, all at 4.54 Å and half of the Co–Eu pairs at 3.35 Å", "energy_meV_per_magnetic_atom": 29}, {"order": "Co opposed to Eu (spins opposed in none of the Co–Co pairs at 2.62 Å, none at 4.54 Å and all of the Co–Eu pairs at 3.35 Å)", "energy_meV_per_magnetic_atom": 34}]}, "ground_state": {"method": "r²SCAN", "program": "dft", "energy_above_hull_meV_per_atom": 8}, "notes_on_the_results": {"notes": ["By their coarse meshes of k-points, the list's energies can be several meV off.", "This is the lowest state found from 15 collinear starts. The list's distances and energies, per Eu, are from rougher runs with fewer k-points, on the structure relaxed from parallel spins. With the full k-points, and relaxed only where that promised a gain, the best other state lies 4.2 meV per Eu higher. The list leaves out further states, from +54 up."]}}